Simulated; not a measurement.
{"series": "A molecule breaks one of a surface atom's bonds (the proton's relay: none; the surface: amorphous SiO₂ with 4.1 Si–CH₃ per nm²; the site: 2; the bond: to CH₃; the atom's end groups: (CH₃)₂; the atom's bonds to the solid: 2)", "what_changes": "the etchant", "about": "These values are gathered from the members' own records, and the series may have further members that aren't given here. A pair of members is compared in the methods that have both. The methods disagree on it if two put it in opposite orders, each by more than any stated margin, and it's otherwise too close to tell if one is within that margin. Signs are counted likewise. A percentage is null where the mean size is within the margin. Agreement between methods doesn't show that they're right.", "quantities": [{"quantity": "the barrier from the lowest earlier minimum on the surface to the saddle, in eV", "methods_and_checks": ["Plane-wave PAW DFT on slabs in VASP 6.6.1, with no zero-point terms. A learned potential proposed the structures, r²SCAN+rVV10 converged them, and any other method is a single point on those. Where 17 saddles from the same search were set against experiments, mostly for small molecules on silicon and metals, r²SCAN+rVV10's energy from the gas was off by 0.38 eV on average (70% of their mean size), and too low in 16. Against seven measured activation energies of eliminations from silanes, halodisilanes and germanes in the gas, r²SCAN+rVV10 with zero-point terms was off by 0.18 eV on average (8%), and missed our mark on the changes between like reactions (0.28 eV off, or about 100% of their mean size). On those molecules ωB97M-V (7%) and CCSD(T) (5%) met our marks. The highest step of one atom's removal didn't predict the measured activation energies of eight whole etches of Si and SiO₂, and missed our mark. Three of those, all by halogens or their atoms, had a stage for which no path to a stable product was found, and the other five were off by 0.8 eV on average (about 80%). These checks, and any counts of repeated searches, are from calculations in our DFT code, another code. The quickest 26 of 28 steps that were searched afresh in both codes had the same sort of outcome, though in one a search found only a part of the path. Their r²SCAN+rVV10 barriers and other energies differed by a mean 0.018 eV (under 2%), and by at most 0.05 eV but for two reaction energies (0.13 and 0.28 eV), whose searches probably found different products. The other 2 weren't compared. RPBE has no dispersion term, so can put a state that dispersion binds, as it does a large adsorbed molecule, far too high. The methods' agreement is therefore also counted without it. A value “on a cluster” is a hybrid's on the slab, corrected to the named method on a cluster that is cut from it, and so isn't independent of that hybrid's."], "agreement": {"margin": 0.03, "all methods but CCSD(T) on a cluster and RPBE and ωB97M-V on a cluster": {"on_each_pair's_order": {"agree": 2, "disagree": 0, "too_close_to_tell": 1}}, "all methods": {"on_each_pair's_order": {"agree": 2, "disagree": 1}}, "HSE06-D3(BJ) against r²SCAN+rVV10": {"on_each_pair's_order": {"agree": 2, "disagree": 0, "too_close_to_tell": 1}, "mean_difference": 0.127, "mean_absolute_difference_as_percent_of_the_mean_size": 6.6}, "rev-vdW-DF2 against r²SCAN+rVV10": {"on_each_pair's_order": {"agree": 2, "disagree": 0, "too_close_to_tell": 1}, "mean_difference": -0.0367, "mean_absolute_difference_as_percent_of_the_mean_size": 1.9}, "CCSD(T) on a cluster against r²SCAN+rVV10": {"on_each_pair's_order": {"agree": 2, "disagree": 0, "too_close_to_tell": 1}, "mean_difference": 0.293, "mean_absolute_difference_as_percent_of_the_mean_size": 15.2}, "RPBE against r²SCAN+rVV10": {"on_each_pair's_order": {"agree": 2, "disagree": 0, "too_close_to_tell": 1}, "mean_difference": 0.18, "mean_absolute_difference_as_percent_of_the_mean_size": 9.3}, "ωB97M-V on a cluster against r²SCAN+rVV10": {"on_each_pair's_order": {"agree": 2, "disagree": 0, "too_close_to_tell": 1}, "mean_difference": 0.16, "mean_absolute_difference_as_percent_of_the_mean_size": 8.3}}}, {"quantity": "the largest rise on the whole way from the reactants to the products, any desorption included, in eV", "methods_and_checks": ["Plane-wave PAW DFT on slabs in VASP 6.6.1, with no zero-point terms. A learned potential proposed the structures, r²SCAN+rVV10 converged them, and any other method is a single point on those. Where 17 saddles from the same search were set against experiments, mostly for small molecules on silicon and metals, r²SCAN+rVV10's energy from the gas was off by 0.38 eV on average (70% of their mean size), and too low in 16. Against seven measured activation energies of eliminations from silanes, halodisilanes and germanes in the gas, r²SCAN+rVV10 with zero-point terms was off by 0.18 eV on average (8%), and missed our mark on the changes between like reactions (0.28 eV off, or about 100% of their mean size). On those molecules ωB97M-V (7%) and CCSD(T) (5%) met our marks. The highest step of one atom's removal didn't predict the measured activation energies of eight whole etches of Si and SiO₂, and missed our mark. Three of those, all by halogens or their atoms, had a stage for which no path to a stable product was found, and the other five were off by 0.8 eV on average (about 80%). These checks, and any counts of repeated searches, are from calculations in our DFT code, another code. The quickest 26 of 28 steps that were searched afresh in both codes had the same sort of outcome, though in one a search found only a part of the path. Their r²SCAN+rVV10 barriers and other energies differed by a mean 0.018 eV (under 2%), and by at most 0.05 eV but for two reaction energies (0.13 and 0.28 eV), whose searches probably found different products. The other 2 weren't compared. RPBE has no dispersion term, so can put a state that dispersion binds, as it does a large adsorbed molecule, far too high. The methods' agreement is therefore also counted without it. A value “on a cluster” is a hybrid's on the slab, corrected to the named method on a cluster that is cut from it, and so isn't independent of that hybrid's."], "agreement": {"margin": 0.03, "all methods but CCSD(T) on a cluster and RPBE and ωB97M-V on a cluster": {"on_each_pair's_order": {"agree": 2, "disagree": 0, "too_close_to_tell": 1}}, "all methods": {"on_each_pair's_order": {"agree": 2, "disagree": 1}}, "HSE06-D3(BJ) against r²SCAN+rVV10": {"on_each_pair's_order": {"agree": 2, "disagree": 0, "too_close_to_tell": 1}, "mean_difference": 0.127, "mean_absolute_difference_as_percent_of_the_mean_size": 6.6}, "rev-vdW-DF2 against r²SCAN+rVV10": {"on_each_pair's_order": {"agree": 2, "disagree": 0, "too_close_to_tell": 1}, "mean_difference": -0.0367, "mean_absolute_difference_as_percent_of_the_mean_size": 1.9}, "CCSD(T) on a cluster against r²SCAN+rVV10": {"on_each_pair's_order": {"agree": 2, "disagree": 0, "too_close_to_tell": 1}, "mean_difference": 0.293, "mean_absolute_difference_as_percent_of_the_mean_size": 15.2}, "RPBE against r²SCAN+rVV10": {"on_each_pair's_order": {"agree": 2, "disagree": 0, "too_close_to_tell": 1}, "mean_difference": 0.18, "mean_absolute_difference_as_percent_of_the_mean_size": 9.3}, "ωB97M-V on a cluster against r²SCAN+rVV10": {"on_each_pair's_order": {"agree": 2, "disagree": 0, "too_close_to_tell": 1}, "mean_difference": 0.16, "mean_absolute_difference_as_percent_of_the_mean_size": 8.3}}}, {"quantity": "the saddle's energy from the gas, in eV", "methods_and_checks": ["Plane-wave PAW DFT on slabs in VASP 6.6.1, with no zero-point terms. A learned potential proposed the structures, r²SCAN+rVV10 converged them, and any other method is a single point on those. Where 17 saddles from the same search were set against experiments, mostly for small molecules on silicon and metals, r²SCAN+rVV10's energy from the gas was off by 0.38 eV on average (70% of their mean size), and too low in 16. Against seven measured activation energies of eliminations from silanes, halodisilanes and germanes in the gas, r²SCAN+rVV10 with zero-point terms was off by 0.18 eV on average (8%), and missed our mark on the changes between like reactions (0.28 eV off, or about 100% of their mean size). On those molecules ωB97M-V (7%) and CCSD(T) (5%) met our marks. The highest step of one atom's removal didn't predict the measured activation energies of eight whole etches of Si and SiO₂, and missed our mark. Three of those, all by halogens or their atoms, had a stage for which no path to a stable product was found, and the other five were off by 0.8 eV on average (about 80%). These checks, and any counts of repeated searches, are from calculations in our DFT code, another code. The quickest 26 of 28 steps that were searched afresh in both codes had the same sort of outcome, though in one a search found only a part of the path. Their r²SCAN+rVV10 barriers and other energies differed by a mean 0.018 eV (under 2%), and by at most 0.05 eV but for two reaction energies (0.13 and 0.28 eV), whose searches probably found different products. The other 2 weren't compared. RPBE has no dispersion term, so can put a state that dispersion binds, as it does a large adsorbed molecule, far too high. The methods' agreement is therefore also counted without it. A value “on a cluster” is a hybrid's on the slab, corrected to the named method on a cluster that is cut from it, and so isn't independent of that hybrid's."], "agreement": {"margin": 0.03, "all methods but CCSD(T) on a cluster and RPBE and ωB97M-V on a cluster": {"on_each_pair's_order": {"agree": 2, "disagree": 0, "too_close_to_tell": 1}}, "all methods": {"on_each_pair's_order": {"agree": 2, "disagree": 0, "too_close_to_tell": 1}}, "HSE06-D3(BJ) against r²SCAN+rVV10": {"on_each_pair's_order": {"agree": 2, "disagree": 0, "too_close_to_tell": 1}, "mean_difference": 0.14, "mean_absolute_difference_as_percent_of_the_mean_size": 9.1}, "rev-vdW-DF2 against r²SCAN+rVV10": {"on_each_pair's_order": {"agree": 3, "disagree": 0}, "mean_difference": -0.0133, "mean_absolute_difference_as_percent_of_the_mean_size": 1.3}, "CCSD(T) on a cluster against r²SCAN+rVV10": {"on_each_pair's_order": {"agree": 3, "disagree": 0}, "mean_difference": 0.35, "mean_absolute_difference_as_percent_of_the_mean_size": 22.7}, "RPBE against r²SCAN+rVV10": {"on_each_pair's_order": {"agree": 3, "disagree": 0}, "mean_difference": 0.5, "mean_absolute_difference_as_percent_of_the_mean_size": 32.5}, "ωB97M-V on a cluster against r²SCAN+rVV10": {"on_each_pair's_order": {"agree": 3, "disagree": 0}, "mean_difference": 0.197, "mean_absolute_difference_as_percent_of_the_mean_size": 12.8}}}, {"quantity": "the adsorption energy, in eV"}, {"quantity": "the reaction energy, in eV", "methods_and_checks": ["Plane-wave PAW DFT on slabs in VASP 6.6.1, with no zero-point terms. A learned potential proposed the structures, r²SCAN+rVV10 converged them, and any other method is a single point on those. Where 17 saddles from the same search were set against experiments, mostly for small molecules on silicon and metals, r²SCAN+rVV10's energy from the gas was off by 0.38 eV on average (70% of their mean size), and too low in 16. Against seven measured activation energies of eliminations from silanes, halodisilanes and germanes in the gas, r²SCAN+rVV10 with zero-point terms was off by 0.18 eV on average (8%), and missed our mark on the changes between like reactions (0.28 eV off, or about 100% of their mean size). On those molecules ωB97M-V (7%) and CCSD(T) (5%) met our marks. The highest step of one atom's removal didn't predict the measured activation energies of eight whole etches of Si and SiO₂, and missed our mark. Three of those, all by halogens or their atoms, had a stage for which no path to a stable product was found, and the other five were off by 0.8 eV on average (about 80%). These checks, and any counts of repeated searches, are from calculations in our DFT code, another code. The quickest 26 of 28 steps that were searched afresh in both codes had the same sort of outcome, though in one a search found only a part of the path. Their r²SCAN+rVV10 barriers and other energies differed by a mean 0.018 eV (under 2%), and by at most 0.05 eV but for two reaction energies (0.13 and 0.28 eV), whose searches probably found different products. The other 2 weren't compared. RPBE has no dispersion term, so can put a state that dispersion binds, as it does a large adsorbed molecule, far too high. The methods' agreement is therefore also counted without it. A value “on a cluster” is a hybrid's on the slab, corrected to the named method on a cluster that is cut from it, and so isn't independent of that hybrid's."], "agreement": {"margin": 0.03, "all methods but CCSD(T) on a cluster and RPBE and ωB97M-V on a cluster": {"on_each_pair's_order": {"agree": 3, "disagree": 0}}, "all methods": {"on_each_pair's_order": {"agree": 3, "disagree": 0}}, "HSE06-D3(BJ) against r²SCAN+rVV10": {"on_each_pair's_order": {"agree": 3, "disagree": 0}, "mean_difference": 0.11, "mean_absolute_difference_as_percent_of_the_mean_size": 5.9}, "rev-vdW-DF2 against r²SCAN+rVV10": {"on_each_pair's_order": {"agree": 3, "disagree": 0}, "mean_difference": 0.0833, "mean_absolute_difference_as_percent_of_the_mean_size": 4.5}, "RPBE against r²SCAN+rVV10": {"on_each_pair's_order": {"agree": 3, "disagree": 0}, "mean_difference": -0.107, "mean_absolute_difference_as_percent_of_the_mean_size": 5.8}, "CCSD(T) on a cluster against r²SCAN+rVV10": {"on_each_pair's_order": {"agree": 1, "disagree": 0}, "mean_difference": 0.05, "mean_absolute_difference_as_percent_of_the_mean_size": 2.7}, "ωB97M-V on a cluster against r²SCAN+rVV10": {"on_each_pair's_order": {"agree": 1, "disagree": 0}, "mean_difference": 0.065, "mean_absolute_difference_as_percent_of_the_mean_size": 3.6}}}]}